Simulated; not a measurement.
{"title": "H* + H* → H₂(g), at the two atoms of the upper terrace's last dimer (Si–H and Ge–H) on Si(001)-2×1 with rebonded SB steps", "sort": "recombinative desorption", "process": "epitaxy on Si from the vapour, or its doping, pretreatment or contamination", "equation": "H* + H* → H₂(g)", "surface": "Si(001)-2×1 with rebonded SB steps: a strip of the top layer, three dimers long, that repeats every eight surface spacings. The steps cross its dimer rows, and the lower terrace's first atoms are bonded to their edges. It is clean but for the reacting site. The site is the two atoms of the upper terrace's last dimer (Si and Ge), which each bear H. In the equation, * marks a group on the surface.", "series": [{"series": "recombinative desorption, as the site changes (reaction: H* + H* → H₂(g); crystal: Si; face: (001)-2×1 with rebonded SB steps; cover of the other sites: none; site's atoms: Si and Ge)", "what_changes": "the site", "here": "at the two atoms of the upper terrace's last dimer (Si–H and Ge–H)"}, {"series": "recombinative desorption, as the site's atoms change (reaction: H* + H* → H₂(g); crystal: Si; face: (001)-2×1 with rebonded SB steps; cover of the other sites: none; site: the two atoms of the upper terrace's last dimer)", "what_changes": "the site's atoms", "here": "at the two atoms of the upper terrace's last dimer (Si–H and Ge–H)"}, {"series": "recombinative desorption, as the reaction changes (crystal: Si; face: (001)-2×1 with rebonded SB steps; cover of the other sites: none; site: the two atoms of the upper terrace's last dimer; site's atoms: Si and Ge)", "what_changes": "the reaction", "here": "H* + H* → H₂(g), at the two atoms of the upper terrace's last dimer (Si–H and Ge–H)"}, {"series": "recombinative desorption, as the cover of the other sites changes (reaction: H* + H* → H₂(g); crystal: Si; face: (001)-2×1 with rebonded SB steps; at the two atoms of the upper terrace's last dimer (Si–H and Ge–H))", "what_changes": "the cover of the other sites", "here": "none"}], "method": {"slab": "The slab has 7 atomic layers, and was built at the bulk's r²SCAN+rVV10 lattice constants. Its lowest two layers are held, as is the underside's ending of H. The top's reconstruction and cover were chosen, and weren't tested against others. For this record DFT relaxed all but the 128 held atoms of the slab's 270 (GeSi₂₀₃H₆₆), in a periodic cell of 15.37 by 30.75 Å at 90° (4.73 nm²) that is 25 Å high.", "dft": "Plane-wave PAW DFT in our DFT code, with a cutoff of 510 eV (around which the plane waves fade out), the single k-point (0.25, 0.25), Gaussian smearing of 0.02 eV and a dipole correction. Each gas is one molecule in a box, at the same cutoff. Structures were converged on r²SCAN+rVV10's own forces, to 0.03 eV/Å unless a doubt says otherwise, by our optimiser, in which a learned potential only chooses the next point. Each energy is then a single point with a search for lower electronic states, magnetic ones included. The values in HSE06-D3(BJ), rev-vdW-DF2 and RPBE are such single points on r²SCAN+rVV10's structures, and not those methods' own minima or saddles. RPBE has no dispersion term, so can put a state that dispersion binds, as it does a large adsorbed molecule, far too high.", "search": "Paths were searched with the potential PET-MAD (PET-MAD-S 1.6, learned from r²SCAN without spin), with D3(BJ) added. From 3 choices of reacting atoms it relaxed 189 poses with the bonds half made, tried to climb from 3 of them to saddles, and drove the bonds from 20 other starts, and found 23 paths, repeats included. 3 of the lowest paths were then tried in DFT. The record gives one that runs downhill from the gas if there is one, and otherwise the lowest, preferring those without side reactions. Each saddle has a negative curvature in DFT, and was followed down on both sides. A lower path, or another reaction altogether, may exist.", "zero_point_terms": "They are harmonic, from the vibrations of 8 atoms at and around the reacting bonds, with all the others held. Each is for r²SCAN+rVV10's own states, and needn't suit a method whose value is between others.", "warnings": "The optimiser's points go through the program's interface for dynamics, which can warn of a trajectory's energy whenever the search jumps to an unrelated structure. A real change of electronic state at a given structure shows against its single point, and is then listed as a doubt."}, "known_errors": ["This sort of step missed our check against measurements. Against 6 measured barriers to the desorption of H₂ from Si, Ge and diamond, and of HCl and HBr from Ge, with zero-point terms added and the lowest of our mechanisms for each, r²SCAN+rVV10 was off by 0.33 eV on average (15% of their mean size), and too high in 4. On the same structures the error was 0.34 eV (15%) in HSE06-D3(BJ), 0.43 eV (19%) in rev-vdW-DF2, 0.49 eV (21%) in RPBE. Of 8 differences over 0.3 eV between those cases, r²SCAN+rVV10 had the right sign in 8, and was off by 0.63 eV (39%) on average. Most of the references rest on desorption peaks with an assumed prefactor, and are uncertain by about 15%. The largest misses, on diamond, are each for one mechanism. ", "In 94 random steps of this kind, a second search with two to four times the tries found a path more than 0.1 eV lower, or one with no barrier, in 6, where barriers averaged 1.0 eV. Six slower ones hadn't ended, and neither search can find a mechanism that wasn't among its routes.", "On our structures, mostly of non-metals, VASP's single points repeated 133 of r²SCAN+rVV10's barriers to 0.008 eV on average (1% of their mean size), and 159 reaction energies to 0.012 eV (1%). A finer k-mesh moved such values by under 0.01 eV on average (under 1%), and by 0.17 eV at most.", "Energies are electronic ones, extrapolated to no smearing, with no zero-point, thermal or entropy terms and no spin–orbit coupling. They hold for this slab and coverage, and the slab's size wasn't varied for this case."], "doubts": ["Some of these results are doubtful; see the notes after them."], "reacting_bonds": {"site_and_mechanism": "the two groups join and leave", "bonds_to_form": ["H269–H270"], "bonds_to_break": ["Si3–H269", "Ge4–H270"]}, "outcome": "One saddle was found on the path.", "values": [{"quantity": "barrier", "definition": "The energy of the saddle less that of the surface before the step.", "eV": {"r²SCAN+rVV10": 2.17, "HSE06-D3(BJ)": 2.2, "rev-vdW-DF2": 1.94, "RPBE": 1.97}, "agreement": "The slab's 3 methods with dispersion span 0.26 eV, or 12% of r²SCAN+rVV10's value.", "zero_point_term_to_add_eV": {"r²SCAN+rVV10": -0.1}}, {"quantity": "reverse barrier", "definition": "The energy of the saddle less that of the path's end.", "eV": {"r²SCAN+rVV10": 0.45, "HSE06-D3(BJ)": 0.46, "rev-vdW-DF2": 0.54, "RPBE": 0.6}, "agreement": "The slab's 3 methods with dispersion span 0.09 eV, or 20% of r²SCAN+rVV10's value.", "zero_point_term_to_add_eV": {"r²SCAN+rVV10": 0.0}}, {"quantity": "reaction energy", "definition": "The energy of the products apart less that of the surface before the step. It's negative where the step releases energy. The surface after is the lowest of 3 relaxed forms.", "eV": {"r²SCAN+rVV10": 1.57, "HSE06-D3(BJ)": 1.59, "rev-vdW-DF2": 1.25, "RPBE": 1.13}, "agreement": "The slab's 3 methods with dispersion agree on the sign, and span 0.34 eV, or 22% of r²SCAN+rVV10's value. RPBE, without dispersion, has the same sign as r²SCAN+rVV10.", "zero_point_term_to_add_eV": {"r²SCAN+rVV10": -0.15}}, {"quantity": "reaction energy before anything leaves", "definition": "The energy of the path's end less that of the surface before the step.", "eV": {"r²SCAN+rVV10": 1.72, "HSE06-D3(BJ)": 1.74, "rev-vdW-DF2": 1.41, "RPBE": 1.37}, "agreement": "The slab's 3 methods with dispersion agree on the sign, and span 0.33 eV, or 19% of r²SCAN+rVV10's value. RPBE, without dispersion, has the same sign as r²SCAN+rVV10.", "zero_point_term_to_add_eV": {"r²SCAN+rVV10": -0.1}}, {"quantity": "desorption energy of what leaves", "definition": "The energy of the products apart less that of the path's end. It includes the surface's relaxation afterwards, and no barrier to it was searched for.", "eV": {"r²SCAN+rVV10": -0.15, "HSE06-D3(BJ)": -0.14, "rev-vdW-DF2": -0.16, "RPBE": -0.24}, "agreement": "The slab's 3 methods with dispersion agree on the sign, and span 0.02 eV, or 13% of r²SCAN+rVV10's value. RPBE, without dispersion, has the same sign as r²SCAN+rVV10.", "zero_point_term_to_add_eV": {"r²SCAN+rVV10": -0.05}}], "rate_constants": {"about": "log₁₀ of rates in s⁻¹ over one saddle at one site, by harmonic transition-state theory. Each takes its method's energies, and r²SCAN+rVV10's quantum vibrations of the atoms that the zero-point terms cover, with those under 50 cm⁻¹ raised to that. The spread is that of the methods with dispersion. It isn't the whole error, since tunnelling, other paths, anharmonic motion and the other atoms' entropy are left out. None is given where a barrier is too low for the theory, or from a molecule that the method binds by under 3kT. They haven't been checked against measurements, and aren't rates of growth or etching.", "tables": [{"of": "From the surface before the step over the saddle.", "rates": [{"celsius": 400, "log10_per_second": {"r²SCAN+rVV10": -2.1, "HSE06-D3(BJ)": -2.4, "rev-vdW-DF2": -0.4, "RPBE": -0.6}, "spread_in_decades": 2.0}, {"celsius": 600, "log10_per_second": {"r²SCAN+rVV10": 1.5, "HSE06-D3(BJ)": 1.3, "rev-vdW-DF2": 2.8, "RPBE": 2.6}, "spread_in_decades": 1.5}, {"celsius": 800, "log10_per_second": {"r²SCAN+rVV10": 3.8, "HSE06-D3(BJ)": 3.6, "rev-vdW-DF2": 4.8, "RPBE": 4.7}, "spread_in_decades": 1.2}, {"celsius": 1000, "log10_per_second": {"r²SCAN+rVV10": 5.3, "HSE06-D3(BJ)": 5.2, "rev-vdW-DF2": 6.2, "RPBE": 6.1}, "spread_in_decades": 1.0}]}]}, "notes": ["HSE06-D3(BJ)'s values are less sure, since the program warned of the surface before the step, the saddle, the path's end and the surface after the step (dispersion reference change, gap may close).", "In rev-vdW-DF2 the atoms' moments differ much from r²SCAN+rVV10's in the path's end.", "In RPBE the atoms' moments differ much from r²SCAN+rVV10's in the path's end."], "states": {"about": "All of these are r²SCAN+rVV10's, unless a key names another method. An atom's number is its place in the cell, and a bonded neighbour is any atom within about 1.3 times the sum of the covalent radii, which at a saddle can be a mere contact. Energies count from the surface before the step, with any arriving gas far away. An imaginary wavenumber is from DFT's curvature along a direction that the optimiser's model gave, so its size is a lower limit. Stiff vibrations are the harmonic ones above 1300 cm⁻¹, of the atoms around the reacting bonds alone. Bader's charges are left out where their basins were doubtful, and on a slab with covalent bonds between like atoms, where their signs can mislead. Löwdin's are on another scale, and are too positive by the electrons that their orbitals miss, as their mean shows. Atoms' moments are Hirshfeld's. A slab's gap and edges are those of the whole thin slab at its k-points, surface states and underside included, so they aren't the material's own. Those points omit Γ, so they can overstate even the slab's gap, and serve only to compare states. Where a molecule has no bound empty level, its LUMO is a state of its box. The dipole is the whole cell's, and is positive where its positive end is on top.", "in_order": [{"state": "the surface before the step", "is": "a minimum", "energy_eV": 0.0, "lengths_Å": {"H269–H270": 3.48, "Si3–H269": 1.49, "Ge4–H270": 1.54}, "stiff_vibrations_per_cm": [2056, 2165], "bonded_neighbours_Å": {"Si3": "H269 1.49, Si27 2.42, Si31 2.45, Ge4 2.46", "Ge4": "H270 1.54, Si3 2.46, Si28 2.47, Si32 2.49", "H269": "Si3 1.49", "H270": "Ge4 1.54"}, "loewdin_charges_e": {"Si3": 0.19, "Ge4": 0.05, "H269": -0.04, "H270": -0.01, "mean of all atoms": 0.04}, "moments_muB": {"cell": 0.0, "Si7": -0.16, "Si8": 0.16}, "gap_eV": {"r²SCAN+rVV10": 0.39, "HSE06-D3(BJ)": 0.67}, "band_edges_from_the_vacuum_eV": {"r²SCAN+rVV10": {"highest_filled": -5.02, "lowest_empty": -4.63}, "HSE06-D3(BJ)": {"highest_filled": -5.12, "lowest_empty": -4.45}}, "dipole_e_Å": -0.29}, {"state": "the path's start", "is": "a minimum", "energy_eV": 0.0, "lengths_Å": {"H269–H270": 3.49, "Si3–H269": 1.49, "Ge4–H270": 1.54}}, {"state": "the saddle", "is": "a saddle", "energy_eV": 2.17, "lengths_Å": {"H269–H270": 0.97, "Si3–H269": 1.67, "Ge4–H270": 2.13}, "angles_deg": {"Si3–H269–H270": 78, "Ge4–H270–H269": 149}, "imaginary_wavenumber_per_cm": 752, "stiff_vibrations_per_cm": [1372, 1867], "bonded_neighbours_Å": {"Si3": "H269 1.67, H270 1.75, Si27 2.43, Si31 2.48, Ge4 2.50", "Ge4": "Si3 2.50, Si32 2.53, Si28 2.54", "H269": "H270 0.97, Si3 1.67", "H270": "H269 0.97, Si3 1.75"}, "loewdin_charges_e": {"Si3": 0.23, "Ge4": -0.19, "H269": 0.06, "H270": 0.15, "mean of all atoms": 0.04}, "gap_eV": {"r²SCAN+rVV10": 0.37, "HSE06-D3(BJ)": 0.65}, "dipole_e_Å": -0.21}, {"state": "the path's end", "is": "a minimum", "energy_eV": 1.72, "lengths_Å": {"H269–H270": 0.74, "Si3–H269": 3.21, "Ge4–H270": 3.98}, "stiff_vibrations_per_cm": [4387], "bonded_neighbours_Å": {"Si3": "Si27 2.37, Si31 2.47, Si59 2.91, Ge4 2.41", "Ge4": "Si3 2.41, Si32 2.54, Si28 2.54", "H269": "H270 0.74", "H270": "H269 0.74"}, "loewdin_charges_e": {"Si3": 0.22, "Ge4": -0.14, "H269": 0.04, "H270": 0.04, "mean of all atoms": 0.04}, "moments_muB": {"cell": 0.0, "Si24": 0.29, "Si23": -0.26, "Si21": -0.15}, "gap_eV": {"r²SCAN+rVV10": 0.3, "HSE06-D3(BJ)": 0.54}, "dipole_e_Å": -0.31}, {"state": "the surface after the step", "is": "a minimum", "bonded_neighbours_Å": {"Si3": "Si27 2.34, Si31 2.45, Si59 2.80, Ge4 2.44", "Ge4": "Si3 2.44, Si28 2.55, Si32 2.57"}, "loewdin_charges_e": {"Si3": 0.21, "Ge4": -0.13, "mean of all atoms": 0.04}, "gap_eV": {"r²SCAN+rVV10": 0.38, "HSE06-D3(BJ)": 0.64}, "band_edges_from_the_vacuum_eV": {"r²SCAN+rVV10": {"highest_filled": -5.03, "lowest_empty": -4.66}, "HSE06-D3(BJ)": {"highest_filled": -5.12, "lowest_empty": -4.48}}, "dipole_e_Å": -0.37, "other_bonds_since_the_reactants": "Si1–Si57, Si3–Si59, Si9–Si69 and Si11–Si71 formed, and Si2–Si57, Si10–Si69 and Si12–Si71 parted"}, {"state": "the leaving gas", "is": "a molecule of H₂", "lengths_Å": {"H269–H270": 0.74}, "stiff_vibrations_per_cm": [4430], "bonded_neighbours_Å": {"H269": "H270 0.74", "H270": "H269 0.74"}, "loewdin_charges_e": {"H269": 0.04, "H270": 0.04, "mean of all atoms": 0.04}, "homo_lumo_gap_eV": {"r²SCAN+rVV10": 10.91, "HSE06-D3(BJ)": 11.49}}]}, "structures": {"about": "Positions in Å of the reacting groups and the atoms that hold them, with the vacuum along +z. The slab is periodic in its plane, so two bonded atoms may be printed a cell apart. The minima and saddles are r²SCAN+rVV10's.", "the path's start": "Si3 8.38 15.01 14.94; Ge4 10.84 14.98 14.95; Si27 7.74 13.14 13.53; Si28 11.45 13.02 13.58; Si31 7.79 17.12 13.82; Si32 11.43 17.11 13.82; Si59 9.63 13.38 12.16; H269 7.85 15.00 16.33; H270 11.34 15.01 16.40", "the saddle": "Si3 8.54 15.03 14.65; Ge4 10.98 14.97 15.19; Si27 7.73 13.03 13.53; Si28 11.45 13.03 13.61; Si31 7.79 17.24 13.79; Si32 11.44 17.07 13.86; Si59 9.64 13.38 12.18; H269 8.19 15.08 16.28; H270 9.15 15.06 16.29", "the path's end": "Si3 8.69 14.98 14.46; Ge4 10.97 14.95 15.24; Si27 7.69 13.03 13.57; Si28 11.47 13.06 13.62; Si31 7.79 17.17 13.77; Si32 11.44 17.03 13.85; Si59 9.64 13.41 12.21; H269 6.93 15.41 17.11; H270 7.64 15.37 17.36"}, "notes_on_the_results": {"doubts": ["Each slab's structure was made without spin, and wasn't made again where a single point found a lower state, to keep the steps buckled. ", "The products apart lie below the path's end, so the surface or the molecule has rearranged, and the desorption energy is no plain binding energy.", "By the surface after the step, Si1–Si57, Si9–Si69 and Si11–Si71 formed, and Si2–Si57, Si10–Si69 and Si12–Si71 parted too. The equation doesn't show that, and the energies include it.", "The single point of the path's end has a force of 0.23 eV/Å, where the run that made its structure had 0.03. That run had no spin, and the single point has moments."]}, "run_times": ["relaxations with the learned potential PET-MAD and D3(BJ) (270 atoms): 153 s on 8 vCPUs (AMD EPYC).", "r²SCAN+rVV10 relaxation in our DFT code, with the learned potential PET-MAD choosing the steps, 5 runs (268 to 270 atoms): 354 to 837 s each on 16 vCPUs (AMD EPYC, Intel Xeon).", "a run of our DFT code that needed more memory, 10 runs (268 to 270 atoms): 204 to 1,083 s each on 16 vCPUs (AMD EPYC, Intel Xeon).", "r²SCAN+rVV10 single point in our DFT code, with a search for lower electronic states, 8 runs (268 to 270 atoms): 780 to 6,756 s each on 32 vCPUs (AMD EPYC, AMD EPYC 9755, Intel Xeon).", "search for the step's paths with the learned potential PET-MAD and D3(BJ) (270 atoms): 2,920 s on 16 vCPUs (AMD EPYC).", "r²SCAN+rVV10 search for saddles and their ends in our DFT code, with the learned potential PET-MAD choosing the steps (270 atoms): 4,149 s on 16 vCPUs (Intel Xeon).", "r²SCAN+rVV10 relaxation of a molecule in our DFT code, with the learned potential PET-MAD choosing the steps (2 atoms): 16 s on 8 vCPUs (Intel Xeon).", "r²SCAN+rVV10 single point of a molecule in our DFT code, with a search for lower electronic states (2 atoms): 30 s on 8 vCPUs (Intel Xeon).", "rev-vdW-DF2 single point of a molecule in our DFT code, with a search for lower electronic states (2 atoms): 9 s on 8 vCPUs (AMD EPYC).", "RPBE single point of a molecule in our DFT code, with a search for lower electronic states (2 atoms): 13 s on 8 vCPUs (Intel Xeon).", "HSE06-D3(BJ) single point of a molecule in our DFT code, with a search for lower electronic states (2 atoms): 24 s on 8 vCPUs (Intel Xeon).", "rev-vdW-DF2 single point in our DFT code, with a search for lower electronic states (270 atoms): 239 s on 32 vCPUs (AMD EPYC).", "RPBE single point in our DFT code, with a search for lower electronic states (270 atoms): 638 s on 16 vCPUs (Intel Xeon).", "HSE06-D3(BJ) single point in our DFT code, with a search for lower electronic states (270 atoms): 106 s on one H100.", "rev-vdW-DF2 single points on 3 structures in our DFT code, with a search for lower electronic states (270 atoms): 1,308 s on 32 vCPUs (AMD EPYC).", "RPBE single points on 3 structures in our DFT code, with a search for lower electronic states (270 atoms): 2,807 s on 16 vCPUs (Intel Xeon).", "HSE06-D3(BJ) single points on 3 structures in our DFT code, with a search for lower electronic states (270 atoms): 247 s on one H100.", "r²SCAN+rVV10 force constants by finite differences in our DFT code, 4 runs (268 to 270 atoms): 1,540 to 3,469 s each on 16 vCPUs (AMD EPYC, Intel Xeon).", "r²SCAN+rVV10 force constants by finite differences in our DFT code (2 atoms): 25 s on 8 vCPUs (AMD EPYC)."]}